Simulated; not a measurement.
{"title": "Selective deposition: a molecule's loss from a full layer of EtOH [ethanol] on wurtzite CoO(0001) with 5.7 bridging OH per nm² (a model of cobalt's native oxide), by H₂ [hydrogen]", "notation": "A star marks what is bound to the surface. Where an atom or a bond is called the face's, it may be the layer's.", "scope": "Only a few sorts of loss were searched, and “the by-product” is whatever leaves the layer. No other isomer of what leaves was searched.", "series": [{"series": "Selective deposition: a molecule's loss from a layer of EtOH [ethanol] on each surface, by H₂ [hydrogen]", "what_changes": "the surface"}, {"series": "Selective deposition: a molecule's loss from a layer of each inhibitor on wurtzite CoO(0001) with 5.7 bridging OH per nm² (a model of cobalt's native oxide), by H₂ [hydrogen]", "what_changes": "the inhibitor"}, {"series": "Selective deposition: a molecule's loss from a layer of EtOH [ethanol] on wurtzite CoO(0001) with 5.7 bridging OH per nm² (a model of cobalt's native oxide), by each co-reactant", "what_changes": "the co-reactant"}], "method": {"slab": "The slab was cut from the bulk crystal, with 3 bilayers, an OH across each pair of top Co, and H on half of its back's O, so that every Co is Co(II) with four bonds. The whole slab was relaxed, and its lowest bilayer then held. An anneal with a learned potential moved half of the OH to other pairs, which r²SCAN+rVV10 found lower. Its moments are opposed, in the lowest collinear order that a search found, and its lattice is kept hexagonal. It carries a layer of C₂H₅O from EtOH, held by O–Co bonds, in place of some of the face's OH (EtOH + OH* → C₂H₅O* + H₂O), with 8 in the cell, or 5.7 per nm². Learned potentials proposed that packing, and it's full by our own criterion. For each sort of loss up to three molecules were tried, from the half that the potential finds better held (or the nearest pairs, for a disulfide), and the easiest is given. A weaker one may go sooner, and the last ones later. For this record DFT relaxed all but the 40 held atoms of the slab's 168 (Co₄₈C₁₆H₄₈O₅₆), in a periodic cell of 12.74 by 12.74 Å at 120° (1.40 nm²) that is 27.5 Å high.", "dft": "Plane-wave PAW DFT in our DFT code, with a cutoff of 540 eV (around which the plane waves fade out), the Γ point alone, Gaussian smearing of 0.01 eV and a dipole correction. Each gas is one molecule in a box, at the same cutoff. Structures were converged on r²SCAN+rVV10's own forces, to 0.03 eV/Å unless a doubt says otherwise, by our optimiser, in which a learned potential only chooses the next point. Each energy is then a single point with a search for lower electronic states, magnetic ones included. That search keeps the slab's magnetic order. The values in HSE06-D3(BJ), optB88-vdW and rev-vdW-DF2 are such single points on r²SCAN+rVV10's structures, and not those methods' own minima or saddles. ωB97M-V was run only where r²SCAN+rVV10 gives the slab a gap of over 1.2 eV in all the states concerned.", "search_for_poses": "The bound state is the lowest unreacted one that the searches for reactions met, so only places near the reacting sites were tried.", "search_for_reactions": "The sorts of reaction were chosen by rule, from the molecule's groups and the face's sites. Each was searched with the potential PET-MAD (PET-MAD-S 1.6, learned from r²SCAN without spin), with D3(BJ) added, from many docked starts at a few sites of each kind, by climbing from half-made bonds and by driving them. DFT followed the likeliest paths of the likeliest sorts, going by their tops and by how firmly their products are held. A product is its own path's, and a lower one may lie at another site. A saddle has a negative curvature in DFT, and was followed down on both sides. No barrier was searched for between the gas, the bound state and a path's own start. A lower path, or another reaction altogether, may exist.", "warnings": "The optimiser's points go through the program's interface for dynamics, which can warn of a trajectory's energy whenever the search jumps to an unrelated structure. A real change of electronic state at a given structure shows against its single point, and is then listed as a doubt.", "states": "All of these are r²SCAN+rVV10's, unless a key names another method. An atom's number is its place in the cell, and a bonded neighbour is any atom within about 1.3 times the sum of the covalent radii, which at a saddle can be a mere contact. Energies count from the surface before the step, with any arriving gas far away. An imaginary wavenumber is from DFT's curvature along a direction that the optimiser's model gave, so its size is a lower limit. Atoms' moments are Hirshfeld's. A slab's gap and edges are those of the whole thin slab at its k-points, surface states and underside included, so they aren't the material's own. Where a molecule has no bound empty level, its LUMO is a state of its box. The dipole is the whole cell's, and is positive where its positive end is on top. Lists of vibrations hold the other atoms still, and so can give a smaller imaginary one. Positions are those of the molecule and the atoms that hold it, with the vacuum along +z."}, "known_errors": ["This method's transition states missed our check against measurements: r²SCAN+rVV10 put 18 of 19, mostly of small molecules on silicon and metals, lower against the gas than experiments do, and was off by 0.38 eV on average (76% of their mean size, or 3.7 decades in a rate at 250 °C), and rev-vdW-DF2 by 0.30 eV (59%). A second check judged r²SCAN+rVV10's mean errors by pass marks that we fixed beforehand. Its measurements are mostly of small molecules, and its desorptions mostly of weakly bound ones, near 200 K. The 55 free-energy barriers to desorption from metals were 22% off, mostly too high, which passes, but is no better than guessing one value for all (rev-vdW-DF2 was 30% off, mostly too low, and misses). Without Au and Ag r²SCAN+rVV10's error is 32%, which would miss. The 31 on bare oxides and graphite were 18% off, which passes (rev-vdW-DF2 was 29% off, and misses). The 20 prefactors of desorption were 1.5 decades off, mostly too high, which only just passes, but is no better than guessing one value for all. The 16 free-energy barriers to a first reaction on metals were 26% off, mostly too low, which misses (rev-vdW-DF2 was 26% off, mostly too low, and misses). The 14 free-energy barriers to a layer's decomposition on metals were 51% off, mostly too high, which misses, and is no better than guessing one value for all (rev-vdW-DF2 was 50% off, and misses). The worst was four times too high, in a perfect layer that left its fragments no free site, and 3 more layers gave no value. The 10 chances that a precursor reacts at a collision were 4.2 decades off, too high in 8, which misses, and is no better than guessing one value for all (rev-vdW-DF2 was 4.0 decades off, too high in 8, and misses). About half of those references are our estimates from the dose that saturates a face, whereas the calculation is for its best site. The 12 chances that H₂ or CH₄ reacts at a collision with a metal were 1.6 decades off, too high in 12, which passes (rev-vdW-DF2 was 1.0 decades off, too high in 10, and passes). The 43 full layers' densities were 27% off, which misses. On metals the outcome was right for 42 of 43 molecules that react on heating, and 18 of 27 that leave whole, which misses. Another 5 of its slowest cases hadn't ended. No rate was checked for a precursor of Mo, Ru or Hf, on a native oxide, or for any precursor on a layer.", "Four cases with cobalt's spin, three of them on its oxide, were repeated in VASP as r²SCAN+rVV10 single points. Of their 14 energies, 12 agree within 0.03 eV (by 1% of their mean size, on average). The other two are 0.4 and 1.1 eV higher in VASP (32% and 24%), which kept another spin in the first, and probably another electronic state in the second. Two repeats on the metal didn't finish.", "Outside the rates, energies are electronic ones, extrapolated to no smearing, with no zero-point, thermal or entropy terms and no spin–orbit coupling. They hold for this slab and coverage, and the slab's size wasn't varied for this case.", "The layer is one small, perfect patch, and its neighbours' rearranging adds noise to every energy. A molecule beside a gap, a step or an earlier loss may go much sooner. One that has made further bonds to the face or to its neighbours, which this layer leaves out, may go much later.", "These are calculated steps on ideal slabs, and no forecast of whether or where a film grows, even where the methods agree. A rule that we built on such steps called 22 of 50 published cases of selective deposition rightly (44%), where always saying “no selectivity” gets 25.", "On the cobalt oxide, rev-vdW-DF2 and optB88-vdW nearly close the slab's gap (to 0.1 and 0.2 eV, against 0.9 in r²SCAN+rVV10 and 2.6 in HSE06-D3(BJ)), so their values there deserve less trust. For two layers' loss by heat they put the products 0.4 to 1.1 eV (18 to 36%) below r²SCAN+rVV10's, where HSE06-D3(BJ) put them 0.3 eV above."], "doubts": ["A real native oxide is disordered, has the metal beneath it, and is closer to Co(OH)₂ and rock-salt CoO, whose Co has six bonds. Wurtzite stands in for those because a rock-salt slab had several orbital states within about 0.1 eV, between which repeated runs differed. No Hubbard U is applied to Co.", "Some of these results are doubtful; see the notes after them."], "binding": {"reference": "The binding counts from another form of the surface, 0.07 eV below the prepared one in r²SCAN+rVV10, which was met in this search, so that the surface's own rearrangement isn't taken for binding. “The surface alone” below is that form, whose levels and dipole can differ from the prepared one's.", "value": {"quantity": "adsorption energy, which is negative where it binds. With its sign turned it's the barrier to desorption, if none lies in the way of adsorption"}, "held_by": "no bond or hydrogen bond, going by distances", "shortest_distances_Å": {"its H to the face's Co": 2.7}, "states": {"the surface alone": {"bonded_neighbours_Å": {"Co93": "O73 2.01, O77 2.01, O78 2.03, O155 2.10, O123 2.20", "Co94": "O78 1.91, O79 1.94, O74 1.96, O115 2.12"}, "bader_charges_e": {"Co93": 1.33, "Co94": 1.25}, "moments_muB": {"cell": 0.0, "Co95": 2.6, "Co93": 2.59, "Co88": 2.59, "Co96": -2.59}, "gap_eV": {"r²SCAN+rVV10": 0.97, "HSE06-D3(BJ)": 2.69}, "band_edges_from_the_vacuum_eV": {"r²SCAN+rVV10": {"highest_filled": -3.49, "lowest_empty": -2.53}, "HSE06-D3(BJ)": {"highest_filled": -4.56, "lowest_empty": -1.87}}, "dipole_e_Å": -0.18}, "the free molecule": {"bonded_neighbours_Å": {"H169": "H170 0.74"}, "bader_charges_e": {"H169": 0.0}, "homo_lumo_gap_eV": {"r²SCAN+rVV10": 10.91, "HSE06-D3(BJ)": 11.49}}, "the bound molecule": {"bonded_neighbours_Å": {"Co93": "O73 1.91, O77 1.95, O78 1.97, O155 2.07", "Co94": "O78 1.92, O79 1.94, O74 1.97, O115 2.13", "H169": "H170 0.75"}, "bader_charges_e": {"Co93": 1.26, "Co94": 1.26, "H169": -0.01, "sum over the atoms from the gas": -0.01}, "moments_muB": {"cell": 0.0, "Co88": 2.6, "Co95": 2.6, "Co87": -2.59, "Co85": -2.58}, "gap_eV": {"r²SCAN+rVV10": 0.93, "HSE06-D3(BJ)": 2.71}, "dipole_e_Å": -0.22}}, "vibrations": {"method": "r²SCAN+rVV10, harmonic, with imaginary wavenumbers written as negative", "moving_atoms": "H2", "zero_point_energy_less_the_reactants_eV": 0.07, "wavenumbers_per_cm": [4314, 371, 287, 283, 226, 136]}, "positions_Å": "O73 1.80 12.03 12.10; O74 0.09 14.46 12.16; O77 4.76 11.69 12.21; O78 3.14 14.84 12.34; O79 1.58 17.59 12.27; Co93 3.35 12.93 12.76; Co94 1.48 15.71 12.77; O115 -0.05 16.45 14.05; O155 4.77 13.57 14.12; H169 2.29 14.46 15.02; H170 1.80 13.91 15.15"}, "reactions": [{"sort": "the group's replacement by the co-reactant", "equation": "C₂H₅O* + H₂ → EtOH + H*", "reacting_bonds": {"where_the_path's_search_began": "at a Co atom bonded to four O, for the second molecule that was tried", "bonds_to_form": ["H170–O107", "H169–Co91"], "bonds_to_break": ["H169–H170"], "bonds_free_to_break_or_stay": ["O107–Co91", "O107–Co95", "O107–Co96"]}, "outcome": "Two saddles were found on the path. The product has a lower form, which a learned potential found and DFT relaxed, and the way to it wasn't calculated.", "reference": "Its energies count from another form of the surface, 0.07 eV below the prepared one in r²SCAN+rVV10.", "values": [{"quantity": "barrier, from the bound molecule to the highest saddle"}, {"quantity": "energy of the highest saddle, from the reactants apart", "eV": {"optB88-vdW": 0.5, "rev-vdW-DF2": 0.46}}, {"quantity": "reaction energy with all the products on the surface, from the reactants apart", "eV": {"HSE06-D3(BJ)": 0.32, "optB88-vdW": 0.15, "rev-vdW-DF2": 0.1}}, {"quantity": "reaction energy with the by-product in the gas, from the reactants apart", "eV": {"HSE06-D3(BJ)": 1.19, "optB88-vdW": 1.01, "rev-vdW-DF2": 0.81}}, {"quantity": "the same, with the product in its settled form", "eV": {"HSE06-D3(BJ)": 1.06, "optB88-vdW": 0.86, "rev-vdW-DF2": 0.63}}, {"quantity": "desorption energy of the by-product, which includes the surface's relaxation afterwards, with no barrier searched for"}], "notes": ["The search met a form of the surface 0.07 eV below the one that it began from, and energies count from the lower. A state that doesn't share that form may be too high by about as much."], "states": [{"state": "the path's start", "is": "a minimum", "energy_eV": 0.11, "lengths_Å": {"H170–O107": 3.6, "H169–Co91": 2.51, "H169–H170": 0.76, "O107–Co91": 2.07, "O107–Co95": 2.17, "O107–Co96": 2.18}}, {"state": "saddle 1", "is": "a saddle", "energy_eV": 0.45, "lengths_Å": {"H170–O107": 2.34, "H169–Co91": 1.94, "H169–H170": 0.77, "O107–Co91": 2.57, "O107–Co95": 2.09, "O107–Co96": 2.07}, "angles_deg": {"H169–H170–O107": 139, "Co91–O107–H170": 46, "Co95–O107–H170": 130, "Co96–O107–H170": 91, "H170–H169–Co91": 77, "O107–Co91–H169": 81}, "imaginary_wavenumber_per_cm": 71, "bonded_neighbours_Å": {"Co91": "O75 1.92, O76 1.92, O71 1.94", "Co95": "O80 1.99, O79 2.00, O75 2.02, O107 2.09", "Co96": "O77 1.99, O80 2.02, O76 2.02, O107 2.07", "O107": "C106 1.42, Co96 2.07, Co95 2.09", "H169": "H170 0.77", "H170": "H169 0.77"}, "bader_charges_e": {"Co91": 1.25, "Co95": 1.33, "Co96": 1.34, "O107": -1.22, "H169": -0.04, "H170": 0.03}, "moments_muB": {"cell": 0.0, "Co95": 2.59, "Co96": -2.59, "Co88": 2.58}, "gap_eV": {"r²SCAN+rVV10": 0.98, "HSE06-D3(BJ)": 2.7}, "dipole_e_Å": -0.18}, {"state": "intermediate 1", "is": "a minimum", "energy_eV": 0.4, "lengths_Å": {"H170–O107": 1.98, "H169–Co91": 1.75, "H169–H170": 0.8, "O107–Co91": 3.04, "O107–Co95": 2.07, "O107–Co96": 2.07}, "other_bonds_since_the_reactants": "Co91–H170 formed"}, {"state": "saddle 2", "is": "a saddle", "lengths_Å": {"H170–O107": 1.34, "H169–Co91": 1.66, "H169–H170": 0.95, "O107–Co91": 2.87, "O107–Co95": 2.1, "O107–Co96": 2.4}, "angles_deg": {"H169–H170–O107": 174, "Co91–O107–H170": 33, "Co95–O107–H170": 107, "Co96–O107–H170": 97, "H170–H169–Co91": 88, "O107–Co91–H169": 53}, "imaginary_wavenumber_per_cm": 534, "bonded_neighbours_Å": {"Co91": "H169 1.66, O71 1.91, O76 1.91, O75 1.94", "Co95": "O80 1.99, O79 2.01, O75 2.02, O107 2.10", "Co96": "O77 1.97, O80 1.99, O76 2.02, O123 2.11", "O107": "C106 1.43, Co95 2.10", "H169": "H170 0.95, Co91 1.66", "H170": "H169 0.95"}, "bader_charges_e": {"Co91": 1.17, "Co95": 1.33, "Co96": 1.32, "O107": -1.17, "H169": -0.35, "H170": 0.35}, "moments_muB": {"cell": 0.0, "Co87": -2.59, "Co96": -2.59, "Co93": 2.59}, "gap_eV": {"r²SCAN+rVV10": 0.97, "HSE06-D3(BJ)": 2.7}, "dipole_e_Å": -0.2}, {"state": "the path's end", "is": "a minimum", "lengths_Å": {"H170–O107": 1.02, "H169–Co91": 1.61, "H169–H170": 1.39, "O107–Co91": 3.07, "O107–Co95": 2.13, "O107–Co96": 3.25}, "bonded_neighbours_Å": {"Co91": "H169 1.61, O76 1.93, O71 1.93, O75 1.97", "Co95": "O79 1.99, O80 2.00, O75 2.01, O107 2.13", "Co96": "O77 1.93, O80 1.95, O76 1.98, O123 2.05", "O107": "H170 1.02, C106 1.43, Co95 2.13", "H169": "Co91 1.61", "H170": "O107 1.02"}, "bader_charges_e": {"Co95": 1.33, "Co96": 1.28, "O107": -1.2, "H169": -0.46, "H170": 0.56}, "moments_muB": {"cell": 0.0, "Co88": 2.59, "Co87": -2.59, "Co85": -2.58, "Co95": 2.58}, "gap_eV": {"r²SCAN+rVV10": 0.98, "HSE06-D3(BJ)": 2.7}, "dipole_e_Å": -0.22}, {"state": "the surface after the step", "is": "a minimum", "lengths_Å": {"H169–Co91": 1.59}, "bonded_neighbours_Å": {"Co91": "H169 1.59, O76 1.95, O71 1.96, O75 1.97", "Co95": "O80 1.95, O75 1.95, O79 1.96, O115 2.12", "Co96": "O77 1.93, O80 1.96, O76 1.97, O123 2.04", "H169": "Co91 1.59"}, "bader_charges_e": {"Co91": 1.06, "Co95": 1.26, "Co96": 1.27, "H169": -0.44}, "moments_muB": {"cell": 0.0, "Co88": 2.59, "Co87": -2.59, "Co85": -2.58, "Co93": 2.56}, "gap_eV": {"r²SCAN+rVV10": 0.93, "HSE06-D3(BJ)": 2.52}, "band_edges_from_the_vacuum_eV": {"r²SCAN+rVV10": {"highest_filled": -3.8, "lowest_empty": -2.87}, "HSE06-D3(BJ)": {"highest_filled": -4.75, "lowest_empty": -2.23}}, "dipole_e_Å": -0.41}, {"state": "the leaving gas", "is": "a molecule of C₂H₆O", "lengths_Å": {"H170–O107": 0.96}, "bonded_neighbours_Å": {"O107": "H170 0.96, C106 1.43", "H170": "O107 0.96"}, "bader_charges_e": {"O107": -1.11, "H170": 0.56}, "homo_lumo_gap_eV": {"r²SCAN+rVV10": 6.35, "HSE06-D3(BJ)": 6.97}}, {"state": "the settled product", "bonded_neighbours_Å": {"Co91": "H169 1.74, O75 1.93, O76 1.93, O71 1.96", "Co95": "O75 1.99, O80 1.99, O79 2.06, O115 2.22", "Co96": "O77 1.95, O80 1.97, O76 1.99, O123 2.04", "H169": "Co91 1.74"}, "bader_charges_e": {"Co91": 1.12, "Co95": 1.24, "Co96": 1.28, "H169": -0.48}, "moments_muB": {"cell": 0.0, "Co88": 2.59, "Co87": -2.59, "Co85": -2.58, "Co93": 2.56}, "gap_eV": {"r²SCAN+rVV10": 0.97, "HSE06-D3(BJ)": 2.71}, "dipole_e_Å": -0.32}], "vibrations_at_its_top": {"method": "r²SCAN+rVV10, harmonic, with imaginary wavenumbers written as negative", "moving_atoms": "C2H7CoO", "zero_point_energy_less_the_reactants_eV": 0.1, "wavenumbers_per_cm": [3098, 3092, 3022, 3019, 2982, 1878, 1640, 1503, 1483, 1473, 1393, 1381, 1311, 1199, 1160, 1096, 1080, 1040, 877, 804, 455, 346, 312, 248, 229, 217, 199, 190, 157, 139, 126, 93, -518]}, "positions_Å": {"saddle 2": "O71 1.41 6.25 12.32; O75 4.72 6.45 12.17; O76 3.14 9.02 12.12; O77 4.73 11.78 12.19; O79 7.90 6.57 12.27; O80 6.37 9.23 12.40; Co91 3.02 7.20 12.72; Co95 6.26 7.37 13.10; Co96 4.65 10.00 13.03; C105 4.15 7.51 16.80; C106 5.18 8.27 15.97; O107 4.99 8.18 14.56; H108 4.10 6.46 16.51; H109 3.15 7.94 16.69; H110 4.43 7.56 17.85; H111 5.17 9.32 16.28; H112 6.18 7.89 16.22; O123 3.08 10.89 14.13; H169 2.92 7.22 14.38; H170 3.78 7.61 14.39", "the surface after the step": "O71 1.50 6.33 12.39; O75 4.71 6.44 12.10; O76 3.08 8.97 12.05; O77 4.75 11.81 12.09; O79 8.02 6.50 12.17; O80 6.29 9.15 12.46; Co91 3.14 7.25 12.97; Co95 6.33 7.24 12.84; Co96 4.57 10.02 12.80; O115 6.43 5.46 13.99; O123 3.12 10.74 14.04; H169 3.36 7.32 14.54"}}], "notes_on_the_results": {"doubts": ["The layer is crowded, in that its weakest molecule gains up to 0.3 eV less than a lone one in r²SCAN+rVV10. Any one molecule's loss can relieve that, so a fast loss may only thin the layer.", "The face has rearranged under the bound molecule, in that 2 of its Co–O bonds parted. The binding includes that, and no barrier to it was searched for."]}, "run_times": ["r²SCAN+rVV10 relaxation in our DFT code, with the learned potential PET-MAD, given Zn for Co, choosing the steps, 7 runs (161 to 170 atoms): 639 to 2,643 s each on 16 vCPUs (AMD EPYC, Intel Xeon).", "r²SCAN+rVV10 single point in our DFT code, with a search for lower electronic states, 12 runs (161 to 170 atoms): 516 to 2,609 s each on 16 vCPUs (AMD EPYC, Intel Xeon).", "r²SCAN+rVV10 relaxation of a molecule in our DFT code, with the learned potential PET-MAD choosing the steps, 2 runs (2 to 9 atoms): 13 to 23 s each on 8 vCPUs (AMD EPYC, Intel Xeon).", "r²SCAN+rVV10 single point of a molecule in our DFT code, with a search for lower electronic states, 2 runs (2 to 9 atoms): 18 to 27 s each on 8 vCPUs (AMD EPYC, Intel Xeon).", "search for the step's paths with the learned potential PET-MAD and D3(BJ) (170 atoms): 4,639 s on 32 vCPUs (Intel Xeon).", "r²SCAN+rVV10 search for saddles and their ends in our DFT code, with the learned potential PET-MAD, given Zn for Co, choosing the steps (170 atoms): 13,925 s on 16 vCPUs (AMD EPYC).", "anneals by molecular dynamics, and relaxations with a learned potential, and not DFT (161 atoms): 67 s on one shared H100.", "rev-vdW-DF2 single point in our DFT code, with a search for lower electronic states, 2 runs (161 to 168 atoms): 348 to 351 s each on 16 vCPUs (Intel Xeon).", "optB88-vdW single point in our DFT code, with a search for lower electronic states, 2 runs (161 to 168 atoms): 183 to 549 s each on 16 vCPUs (AMD EPYC, Intel Xeon).", "HSE06-D3(BJ) single point in our DFT code, with a search for lower electronic states, 2 runs (161 to 168 atoms): 4,372 to 6,094 s each on 16 vCPUs (Intel Xeon).", "rev-vdW-DF2 single point of a molecule in our DFT code, with a search for lower electronic states, 2 runs (2 to 9 atoms): 10 to 47 s each on 8 vCPUs (AMD EPYC, Intel Xeon).", "optB88-vdW single point of a molecule in our DFT code, with a search for lower electronic states, 2 runs (2 to 9 atoms): 10 to 50 s each on 8 vCPUs (AMD EPYC, Intel Xeon).", "HSE06-D3(BJ) single point of a molecule in our DFT code, with a search for lower electronic states, 2 runs (2 to 9 atoms): 9 to 55 s each on 8 vCPUs (AMD EPYC, Intel Xeon).", "rev-vdW-DF2 single points on 5 structures in our DFT code, with a search for lower electronic states (170 atoms): 1,873 s on 16 vCPUs (Intel Xeon).", "optB88-vdW single points on 5 structures in our DFT code, with a search for lower electronic states (170 atoms): 4,012 s on 16 vCPUs (Intel Xeon).", "HSE06-D3(BJ) single points on 5 structures in our DFT code, with a search for lower electronic states (170 atoms): 23,254 s on 16 vCPUs (Intel Xeon).", "r²SCAN+rVV10 force constants by finite differences in our DFT code, 6 runs (161 to 170 atoms): 1,012 to 6,476 s each on 16 vCPUs (AMD EPYC, Intel Xeon).", "r²SCAN+rVV10 force constants by finite differences in our DFT code, 2 runs (2 to 9 atoms): 25 to 177 s each on 8 vCPUs (AMD EPYC)."]}